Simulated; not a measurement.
{"formula": "Ca3Ga2Sb4", "space_group": "Pnnm", "property": "orbital make-up of the electronic states", "method": {"name": "r²SCAN+rVV10, with Löwdin's projections of the states", "program": "our DFT code", "known_error": "In our tests on 61 crystals, our DFT code and VASP agreed within 0.05 eV on a centre and 1 point on a share nine times in ten, but another choice of orbitals often changes a share by 10 to 60% of itself, and typically moves a centre by 0.1 eV, or by 0.3 for an early metal's d and 0.7 for a metal's p."}, "notes": ["Our DFT code projects the states on free atoms' orbitals, made orthogonal by Löwdin's method, and our own script averages over energy, so counts and shares are approximate.", "A shell's centre is the mean energy of the middle 80% of its filled states, over all its element's atoms, and its marks are the means around their 10% and 90% points. Its count includes its share of the bonds, so a formally empty shell has one too.", "Energies are from the Fermi level, and states are counted down to −17 eV. A shell may have gaps between its marks, so its centre is a mean and needn't be a level. Weight in a distant band can pull a mark far out, and the centre too.", "Densities of states are of both spins, and are converged to about 5%, except beside narrow peaks and in dips. Those at the Fermi level are averaged over about 0.1 eV, so beside a steep edge they take in its tail.", "The rest of the states lies in shells that aren't named, such as most elements' outer s, or in no orbital, as between the atoms. Most metals' empty p shells aren't projected on, so their neighbours' counts and shares take in part of that weight.", "The empty d shell of Ca is projected on for the shares, and not for the counts.", "The d shell of Ca is wide enough to take in part of the neighbours' states, so its weight at the Fermi level can be too high.", "These states are calculated without spin–orbit coupling, which would split Sb 5p."], "caution": "The crystal's structure or ground state is in some doubt; see the notes after the results.", "structure": {"cell": {"a": 6.851, "b": 16.795, "c": 4.486}, "sites": [["Ca", "2a", 0, 0, 0], ["Ca", "4g", 0.2765, 0.1945, 0], ["Ga", "4g", 0.1425, 0.4107, 0], ["Sb", "4g", 0.2308, 0.8306, 0], ["Sb", "4g", 0.2409, 0.5663, 0]], "relaxed_in": "r²SCAN+rVV10", "starting_structure": "a calculated one from the Alexandria database"}, "values": {"filled_shells": {"Ga 4s": {"electrons_per_atom": 1.2, "centre_eV": -7.27, "lower_mark_eV": -10.8, "upper_mark_eV": -4.7}, "Ga 4p": {"electrons_per_atom": 2.0, "centre_eV": null, "lower_mark_eV": null, "upper_mark_eV": -1.9}, "Sb 5s": {"electrons_per_atom": 1.6, "centre_eV": -9.39, "lower_mark_eV": -10.7, "upper_mark_eV": -5.6}, "Sb 5p": {"electrons_per_atom": 4.2, "centre_eV": -2.45, "lower_mark_eV": -5.0, "upper_mark_eV": -1.1}}, "states_at_the_fermi_level_per_eV_per_atom": 0.015, "mean_states_per_eV_per_atom_in_ranges_from_the_fermi_level": {"−1.5 to 0 eV": 0.32, "−0.3 to 0 eV": 0.021, "0 to 0.3 eV": 0.054, "0 to 1.5 eV": 0.33}, "shares_at_the_fermi_level_percent": {"Sb 5p": 39, "Ga 4s": 21, "Ca 3d": 16, "Ga 4p": 9, "Sb 5s": 7, "the rest": 9}, "states_at_the_fermi_level_per_eV_per_atom_of_its_element": {"Ca 3d": 0.007, "Ga 4s": 0.014, "Ga 4p": 0.006, "Sb 5s": 0.002, "Sb 5p": 0.013}}, "ground_state": {"method": "r²SCAN+rVV10", "program": "our DFT code", "energy_above_hull_meV_per_atom": 30, "magnetic_order": "none"}, "notes_on_the_results": {"notes": ["Part of Ga 4p lies far down, among the s bands, which pull its lower mark down to −9.7 eV, and can pull its centre too, which comes out at −4.53 eV, so neither is given as a value.", "Within 1.5 eV of the Fermi level the density of states, per eV and atom and averaged over about 0.1 eV, is highest (0.94) at the lower end of that range. Within 1.5 eV of the Fermi level it is lowest (0.008) at −0.05 eV.", "The remaining notes are on the crystal's structure and ground state.", "The ground state's bands, in r²SCAN+rVV10, touch or overlap only slightly, and that functional can close a real gap."]}, "run_times": {"this_property": ["Our DFT code, r²SCAN+rVV10 single point with density of states, 2 runs (18 atoms, 120 k-points, 600-point k-mesh for the density of states): 1.9 to 2.0 min each on 16 vCPUs (Intel Xeon).", "Of these, the runs added for the analysis of the shells (methods run: r²SCAN+rVV10) used 31 vCPU-minutes.", "Of these, the runs added for the analysis of the Fermi level (methods run: r²SCAN+rVV10) used 33 vCPU-minutes.", "A calculation may also rest on runs that weren't added for it."]}}